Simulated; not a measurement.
{"formula": "YPt9Al2", "space_group": "P4/mmm", "property": "electric field gradients and quadrupole couplings", "method": {"name": "r²SCAN", "program": "dft", "known_error": "These runs use's own PAW data, which differ from the ground state's."}, "notes": ["The gradients are for atoms at rest. Vzz is the tensor's principal value of largest size. A coupling is the size of eQVzz/h, for the isotope's tabulated quadrupole moment Q (Stone, IAEA, INDC(NDS)-0833, 2021). A site's number counts its element's sites in the structure's order.", "Spin–orbit coupling is left out, which can move the gradients at and beside Pt. In our tests it moved some heavy elements' by next to nothing, and Bi's in Bi₂Se₃ by over half."], "caution": "Some of these results are doubtful; see the notes after them.", "structure": {"cell": {"a": 3.975, "c": 11.813}, "sites": [["Y", "1a", 0, 0, 0], ["Pt", "1c", 0.5, 0.5, 0], ["Pt", "2e", 0, 0.5, 0.5], ["Pt", "2h", 0.5, 0.5, 0.3405], ["Pt", "4i", 0, 0.5, 0.1815], ["Al", "2g", 0, 0, 0.34]], "relaxed_in": "r²SCAN", "starting_structure": "a calculated one from the Alexandria database"}, "values": {"sites": {"Y": {"Vzz_1e21_V_per_m2": 0.58, "asymmetry": 0.0}, "Pt1": {"Vzz_1e21_V_per_m2": -19.0, "asymmetry": 0.0, "Vzz_axis": "along c"}, "Pt2": {"Vzz_1e21_V_per_m2": -11.1, "asymmetry": 0.05, "Vzz_axis": "at right angles to c"}, "Pt3": {"Vzz_1e21_V_per_m2": -6.57, "asymmetry": 0.0, "Vzz_axis": "along c"}, "Pt4": {"Vzz_1e21_V_per_m2": -7.96, "asymmetry": 0.25, "Vzz_axis": "at right angles to c"}, "Al": {"Vzz_1e21_V_per_m2": -0.24, "asymmetry": 0.0, "isotope": "27Al", "quadrupole_coupling_size_MHz": 0.85, "highest_NQR_line_MHz": 0.255}}}, "ground_state": {"method": "r²SCAN", "program": "dft", "energy_above_hull_meV_per_atom": 23, "magnetic_order": "none"}, "notes_on_the_results": {"notes": ["By Löwdin's projections in the DFT code, Pt1's d orbitals hold 9.02 electrons, and dxy + dx²−y² − (dxz + dyz)/2 − dz² is +0.05, with z along the axis of Vzz; Pt2's d orbitals hold 8.96 electrons, and dxy + dx²−y² − (dxz + dyz)/2 − dz² is +0.07, with z along the axis of Vzz; Pt4's d orbitals hold 8.99 electrons, and dxy + dx²−y² − (dxz + dyz)/2 − dz² is +0.07, with z along the axis of Vzz. These counts move charge from anions to cations, so they compare only between sites with like neighbours, and to about 0.03 electron. A positive imbalance makes Vzz more positive, but uneven p orbitals, which aren't counted, often outweigh it.", "The gradient at Pt1, Pt2, Pt3 and Pt4 is what is left of large parts that cancel.", "At Y and Al, a coarser mesh of k-points may change the gradient by up to a quarter, or by 0.04 × 10²¹ V/m² where it is small.", "We haven't compared a gradient at Pt1, Pt2, Pt3 and Pt4 with measurement, so the known error doesn't cover it."]}, "run_times": {"this_property": ["r²SCAN single point with electric field gradients (12 atoms, 1,014 k-points): 70 s on 4 vCPUs (Intel Xeon).", "r²SCAN single point with electric field gradients on a coarser k-mesh as a check (12 atoms, 486 k-points): 57 s on 4 vCPUs (Intel Xeon).", "r²SCAN single point (12 atoms, 486 k-points): 28 s on 4 vCPUs (AMD EPYC).", "Together these used 10 vCPU-minutes."]}}